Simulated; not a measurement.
{"formula": "C6H18N2O10Te2V2", "space_group": "P2_1/c", "property": "refractive index and optical absorption", "method": {"name": "r²SCAN+U+rVV10 by independent particles, moved to HSE06's gap, without excitons, local fields, phonons or spin–orbit coupling", "program": "dft", "known_error": "In our tests on 54 crystals with direct gaps over 1.2 eV, it missed the refractive index measured below the gap by 3% on average, while Abbe numbers were about a quarter too high, and absorption near the edge was often only half the measured."}, "notes": ["Local fields would lower the index and the absorption most for light polarised perpendicular to its layers. In our tests on four layered semiconductors, that index less the one within the layers was 0.2 to 0.6 too high, so a large birefringence may be half the real one, and a small one many times too small or of the wrong sign. If p, d or f levels of Te form a band edge, spin–orbit coupling mixes them, which can brighten a weak or forbidden transition, though not one that parity forbids.", "The onsets share the error of HSE06's gap. In our tests on 35 oxides of early transition metals to which it gave over 4 eV, HSE06's gap was always wider than the measured one, mostly an edge of absorption, by 1.0 eV on average.", "Coordinates of k are in the reciprocal axes of the conventional cell.", "The remaining notes are on the crystal's structure and ground state.", "In our tests on oxides, the gap in r²SCAN with a U missed measured ones by 0.5 eV on average, and was about as often too wide as too narrow."], "structure": {"cell": {"a": 10.643, "b": 6.308, "c": 11.423, "beta": 104.9}, "sites": [["N", "4e", 0.1483, 0.1722, 0.006], ["H", "4e", 0.0105, 0.6857, 0.4161], ["H", "4e", 0.0196, 0.0948, 0.412], ["H", "4e", 0.0589, 0.2032, 0.819], ["H", "4e", 0.0949, 0.5359, 0.6251], ["H", "4e", 0.1769, 0.0976, 0.383], ["H", "4e", 0.1734, 0.0715, 0.629], ["H", "4e", 0.2116, 0.0606, 0.9848], ["H", "4e", 0.2674, 0.196, 0.183], ["H", "4e", 0.3113, 0.1356, 0.5741], ["V", "4e", 0.317, 0.7085, 0.3247], ["C", "4e", 0.0444, 0.0644, 0.0499], ["C", "4e", 0.0972, 0.1948, 0.3965], ["C", "4e", 0.2312, 0.1996, 0.6058], ["O", "4e", 0.1634, 0.6491, 0.302], ["O", "4e", 0.3096, 0.6831, 0.6677], ["O", "4e", 0.354, 0.5793, 0.9109], ["O", "4e", 0.3686, 0.5155, 0.4726], ["O", "4e", 0.4615, 0.545, 0.2889], ["Te", "4e", 0.461, 0.6828, 0.6085]], "relaxed_in": "r²SCAN+U+rVV10 (U = 1 eV on V)", "starting_structure": "a measured one from the Crystallography Open Database"}, "values": {"refractive_index_at_long_wavelengths": 1.87, "electronic_permittivity": 3.51, "refractive_index_at_589_nm": 1.92, "refractive_index_at_589_nm_by_polarisation": {"along b": 1.86, "at 17° from a": 1.94, "at 32° from c": 1.97}, "birefringence_at_long_wavelengths": 0.09, "birefringence_at_589_nm": 0.108, "abbe_number": 25, "onset_of_direct_absorption_at_1_per_μm_eV": 4.32, "onset_above_band_gap_eV": 0.03, "onset_of_direct_absorption_at_10_per_μm_eV": 4.35, "direct_absorption_at_589_nm_per_μm": 0, "efficiency_of_an_ideal_solar_cell_0.5_μm_thick_by_direct_absorption_percent": 0.0}, "ground_state": {"method": "r²SCAN+U+rVV10", "program": "dft", "energy_above_hull_meV_per_atom": 208, "magnetic_order": "none"}, "notes_on_the_results": {"notes": ["Every transition is moved up by 1.04 eV, which makes the least direct gap 4.32 eV, as in HSE06. The band gap in HSE06 is 4.30 eV, and without phonons nothing is absorbed between the two.", "The transition across r²SCAN+U+rVV10's least direct gap, at a point near k = (0, 0.25, 0), is weak: its Kane energy 2|p|²/m is 0.47 eV, as a mean over polarisations. That is summed over the 2 transitions within about 0.03 eV of the lowest. The first transition at that point whose mean Kane energy is 1 eV or more lies 1.75 eV higher. But absorption is strong just above that gap, so the transition across the least direct gap doesn't describe the edge.", "The polarisations' onsets lie close together: their spread, from where one reaches 1 per μm to where all do, is 0.07 eV.", "Up to 11 eV, the mean ε₂, smoothed by 0.1 eV, has peaks of 1.9 at 4.5 eV, 3.8 at 6.5 eV, 3.9 at 7.0 eV and 3.5 at 8.2 eV."]}, "run_times": {"this_property": ["HSE06 single point with band energies (80 atoms, 12 k-points, bands at 8 k-points): 50 s on 32 vCPUs (AMD EPYC).", "r²SCAN+U+rVV10 single point with independent-particle optics (80 atoms, 54 k-points, 375 bands, k·p interpolation between the k-points): 1.8 min on 16 vCPUs (AMD EPYC).", "r²SCAN+U+rVV10 single point with independent-particle optics (80 atoms, 54 k-points, 1 k-point for the optics, 130 empty bands): 1.8 min on 16 vCPUs (AMD EPYC).", "Together these used 83 vCPU-minutes."]}}